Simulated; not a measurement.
{"formula": "CaRhO3", "space_group": "Pnma", "property": "plasma frequency and Fermi velocity", "method": {"name": "r²SCAN", "program": "The DFT code and BoltzTraP2 26.3.1", "known_error": "In our tests on 28 metals, its plasma frequencies missed the measured ones by 13% in the median and were mostly too high, most of all in the magnets Fe and FeSn, at 1.7 and 2.6 times the measured."}, "notes": ["BoltzTraP2 interpolated the bands from 2700 irreducible k-points. The sums over the Fermi surface are at 300 K, without spin–orbit coupling. The plasma frequency is Drude's, unscreened. All electrons are taken to have one mean free path λ, which isn't calculated. Correlations that make electrons heavier are left out.", "These are the figures of the magnetic order that is given, and can change much with that order.", "The remaining notes are on the crystal's structure and ground state.", "A real form can lie above another if it is made at high pressure or temperature. DFT can also misrank two forms, as r²SCAN puts rutile above anatase, and hcp Co above bcc.", "Without a U, r²SCAN can turn an insulating oxide or halide with moments into a metal.", "r²SCAN can give a metal moments that are too large, or that the real one lacks, and can choose the wrong order."], "caution": "The crystal's structure or ground state is in some doubt; see the notes after the results.", "structure": {"cell": {"a": 5.58, "b": 7.618, "c": 5.296}, "sites": [["Ca", "4c", 0.0648, 0.25, 0.4816], ["Rh", "4a", 0, 0, 0], ["O", "4c", 0.465, 0.25, 0.6035], ["O", "8d", 0.1973, 0.5518, 0.6918]], "relaxed_in": "r²SCAN", "starting_structure": "a calculated one from the Materials Project"}, "values": {"plasma_frequency_eV": 1.66, "rms_fermi_velocity_1e5_m_per_s": 1.84, "resistivity_times_mean_free_path_1e-16_ohm_m2": 37.0, "lowest_plasma_frequency_eV": 1.57, "highest_plasma_frequency_eV": 1.71, "resistivity_times_mean_free_path_along_best_axis_1e-16_ohm_m2": 34.2, "resistivity_times_mean_free_path_along_worst_axis_1e-16_ohm_m2": 40.4, "spin_polarisation_of_current_percent": -100}, "ground_state": {"method": "r²SCAN", "program": "dft", "energy_above_hull_meV_per_atom": 25, "magnetic_order": "ferromagnetic"}, "notes_on_the_results": {"notes": ["The plasma frequency is 1.71 eV along b, 1.69 along a and 1.57 along c, with a root mean square of 1.66.", "The resistivity times λ is 34.2 × 10⁻¹⁶ Ω m² along a, 36.8 along b and 40.4 along c, with a harmonic mean of 37.0.", "The mean plasma frequency is 0.00 eV for the majority spin and 1.66 eV for the minority spin, which add in squares. In these sums the two spins have 0.00 and 0.35 states per eV and atom. With one relaxation time, the current's spin polarisation is 100%, in favour of the minority spin.", "The remaining notes are on the crystal's structure and ground state.", "The crystal lies 25 meV per atom above another structure of this formula, one from the Materials Project in space group Cmcm.", "The ground state leaves out spin–orbit coupling, which is strong on Rh, and can change or remove the moments, and with them the order and any gap."]}, "run_times": {"this_property": ["r²SCAN single point with band energies, 16 runs (20 atoms, 512 k-points, spin-polarised): from 33 s (bands at 72 k-points) to 85 s (bands at 320 k-points) on 16 vCPUs (AMD EPYC), summing to 15 min.", "BoltzTraP2, band interpolation and Boltzmann transport, 5 runs (20 atoms, 16 bands): from 6 s (72 irreducible k-points) to 56 s (2,700 irreducible k-points) on 4 vCPUs (Intel Xeon), summing to 90 s.", "Together these used 4.2 vCPU-hours."]}}